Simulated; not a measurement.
{"film": "amorphous Ga–Zn oxide (Ga:Zn = 1:1)", "defect": "an oxygen vacancy", "method": "Plane-wave PAW DFT in VASP 6.6.1, with the potentials In_d, Ga_d_GW, Zn, O and H, at 450 eV, in a periodic amorphous cell of about 72 metal atoms, made self-consistent at the one k-point (¼, ¼, ¼). Each run begins with a rough one in PBEsol, which in a charged cell gives a BRMIX warning, as it starts from neutral atoms. Every run is a single point at a structure that r²SCAN relaxed in our DFT code, in a cell that a learned potential had quenched. A defect's structure is a minimum from a search about one site. It needn't be the lowest there, nor its charge the stable one. The cell has one defect for about 100 O, and a uniform background cancels any charge. Its O are matched to the perfect film's by the least movement, which also names any vacant site, and a distance from the defect is from the nearest of that site and its H. r²SCAN and LAK are meta-GGAs, and HSE06 is a screened hybrid. A quadrupole coupling, as NMR sees it, is C_Q = eQV_zz/h, where V_zz is the largest principal value in size of the electric field gradient at the nucleus, with the atoms at rest and no spin. η is that tensor's asymmetry, from 0 to 1, and near 1 the sign of C_Q means little. Q is 2.85783 for ²H, −25.58 for ¹⁷O, 772 for ¹¹⁵In, 107 for ⁷¹Ga and 122 for ⁶⁷Zn, in mb (Pyykkö, Mol. Phys. 116, 1328, 2018), the last good to 8%. The cores are frozen, so their polarisation is left out. The atoms described are any H, any hydroxyl's O, the nearest metal to any H on metal and, where electrons are trapped, the nearby metal or pair of metals whose spheres gain most s electrons in r²SCAN. Beside an H, those must also match the metals that hold the electrons in our DFT code. If that leaves no O or no metal, the most changed one is added, which is that within 4 Å whose 1s level the defect moves most, up or down. In, Ga and Zn count as bonded to O within 2.65, 2.35 and 2.5 Å, and to H within 2.45, 2.2 and 2.25, and H to O within 1.3.", "film's_making": "The film is modelled by 8 cubic, periodic and stoichiometric cells of 162 atoms, with no surface and no hydrogen of their own. A learned potential cooled each from a melt, at 10 K/ps from 1,900 to 700 K, at no pressure. r²SCAN relaxed the cells to zero pressure, though a cube keeps a shear stress of about 1 GPa, and aged them: it put a vacancy (neutral, and +2) or a proton at each O, or a hydride beside each metal atom, relaxed, undid that and relaxed again, and kept any form that was over 0.04 eV lower with no O–O or metal–metal bond. A wider search can still find lower ones. A sputtered or ALD film isn't made so, and its structure may differ.", "known_errors": "Against PySCF's r²SCAN with all electrons in 11 small molecules, the gradients at In, Ga and Zn were on average 10 to 12% too small with the usual potentials, and 2 to 4% with semicore ones, which free the next s and p shells. With either they were about 4% too small at O, and 3% too large at H. In four cells of amorphous InGaZnO₄, semicore potentials raised In's by 10%, Ga's by 9% and Zn's by 4%. No value here is corrected for that. In five defects' cells with the usual potentials, a cutoff of 600 eV or four k-points moved an element's in r²SCAN by under 1% on average. No larger cell was tried, and no second code has repeated a film.", "lab_check": "Against seven measured couplings of Zn, Ga and O in crystalline oxides and hydroxides, r²SCAN's median miss was 20%, which misses our bar of 15%, LAK's 20% and HSE06's 18%. r²SCAN's were 20 to 26% too small at three Ga, 43% at the one Zn, and up to 17% too large at three O. With semicore potentials, which we tried afterwards, its median miss was 18%. We found none at In or H, or in a film.", "series": "Quadrupole couplings: oxygen vacancies in amorphous Ga–Zn oxide (Ga:Zn = 1:1)", "cell": {"name": "cell 1, site 151", "atoms_with_no_defect": "Ga36 Zn36 O90", "side_Å": 12.61, "film's_density_g/cm³": 5.17}, "charge": "0", "metals_about_the_vacant_site_in_the_perfect_film": "Ga2Zn2", "atoms_within_4_Å_of_the_defect_or_described_below,_by_their_numbers_in_this_cell,_xyz_in_Å": "the vacant site: 0.00 0.00 0.00; Ga 29: -0.88 0.93 -0.68; Ga 15: -0.20 -1.49 -0.52; Zn 56: 1.86 0.79 -1.09; O 132: 0.84 -2.21 0.85; O 77: -1.36 2.07 0.68; O 145: 0.36 1.97 -1.81; Zn 45: -0.98 1.19 2.28; Zn 59: 1.51 -0.93 2.27; O 107: -2.45 0.47 -1.54; O 130: 1.00 1.17 2.49; O 113: 0.48 -2.35 -2.04; O 119: -1.73 -2.50 -0.90; O 106: 2.86 1.58 0.21; O 151: -0.24 -1.18 3.15; O 76: 2.58 -0.46 -2.28; Zn 36: 2.19 2.59 1.62; Zn 60: 0.40 1.19 -3.62", "nuclei": [{"nucleus": "¹⁷O of atom 106", "is": "the most changed O within 4 Å", "neighbours_(and_how_many_O_each_metal_has)": "Zn at 1.82 Å (3 O), Zn at 1.86 Å (4 O), Zn at 1.97 Å (4 O)", "from_the_defect_Å": 3.28, "in_the_perfect_film": "Zn at 1.84 Å (4 O), Zn at 1.85 Å (4 O), Zn at 1.94 Å (4 O)", "moved_from_there_Å": 0.17, "in_the_perfect_film_in_r²SCAN": {"C_Q_MHz": 4.12, "η": 0.69}, "C_Q_MHz": {"r²SCAN": 3.99, "LAK": 3.56, "HSE06": 4.22}, "η": {"r²SCAN": 0.86, "LAK": 0.93, "HSE06": 0.84}}, {"nucleus": "⁷¹Ga of atom 15", "is": "a metal with a share of the trapped electrons", "neighbours": "O at 1.86, 1.87 and 1.88 Å; nearest metal Ga at 2.51 Å", "from_the_defect_Å": 1.59, "in_the_perfect_film": "O at 1.83, 1.83, 1.84 and 1.85 Å; nearest metal Ga at 2.79 Å", "moved_from_there_Å": 0.31, "s_electrons_gained_in_r²SCAN": 0.07, "in_the_perfect_film_in_r²SCAN": {"C_Q_MHz": -16.4, "η": 0.72}, "C_Q_MHz": {"r²SCAN": 16.2, "LAK": 16.9, "HSE06": 16.9}, "η": {"r²SCAN": 0.75, "LAK": 0.83, "HSE06": 0.78}}, {"nucleus": "⁷¹Ga of atom 29", "is": "a metal with a share of the trapped electrons", "neighbours": "O at 1.84, 1.85 and 1.98 Å; nearest metal Ga at 2.51 Å", "from_the_defect_Å": 1.45, "in_the_perfect_film": "O at 1.81, 1.81, 1.89 and 1.89 Å; nearest metal Zn at 2.87 Å", "moved_from_there_Å": 0.46, "s_electrons_gained_in_r²SCAN": 0.06, "in_the_perfect_film_in_r²SCAN": {"C_Q_MHz": 18.9, "η": 0.45}, "C_Q_MHz": {"r²SCAN": 19.7, "LAK": 20.1, "HSE06": 20.4}, "η": {"r²SCAN": 0.55, "LAK": 0.62, "HSE06": 0.59}}], "other_atoms_within_4_Å": {"columns": "the atom (and its neighbours), its distance from the defect in Å, C_Q in MHz in the perfect film in r²SCAN, the same here in r²SCAN, LAK and HSE06, and η here in r²SCAN", "rows": ["Zn 56 (3 O, was 4 O) 2.30 30.2 44.9 45.4 45.7 0.61", "O 132 (Ga2Zn) 2.51 4.92 5.29 4.91 5.48 0.57", "O 77 (GaZn2) 2.57 4.80 5.43 5.08 5.63 0.24", "O 145 (GaZn3) 2.70 3.68 2.35 2.26 2.40 0.88", "Zn 45 (3 O, was 4 O) 2.75 35.8 47.6 48.4 48.1 0.43", "Zn 59 (4 O) 2.88 29.1 28.7 29.3 29.0 0.85", "O 107 (Ga2Zn) 2.93 4.86 5.68 5.36 5.86 0.48", "O 130 (GaZn3) 2.93 -2.12 -2.03 -1.96 -2.15 0.41", "O 113 (Ga3) 3.15 5.28 5.37 4.98 5.57 0.31", "O 119 (Ga2Zn) 3.18 5.17 4.94 4.65 5.15 0.64", "O 151 (GaZn2) 3.37 4.06 3.97 3.73 4.13 0.25", "O 76 (GaZn2) 3.47 -4.22 -4.56 -4.34 -4.73 0.63", "Zn 36 (4 O) 3.76 -20.3 -21.3 -21.4 -22.2 0.36", "Zn 60 (4 O) 3.83 -19.5 -17.2 -17.5 -18.0 0.63"]}, "run_times": ["r²SCAN ground state, with core levels and field gradients, in VASP, 2 runs (161 to 162 atoms): 388 to 800 s each on 16 vCPUs (AMD EPYC).", "LAK ground state, with core levels and field gradients, in VASP (161 atoms): 572 s on 16 vCPUs (AMD EPYC).", "HSE06 ground state, with core levels and field gradients, in VASP (161 atoms): 3,106 s on 16 vCPUs (AMD EPYC)."]}